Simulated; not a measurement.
{"series": "insertion in a surface bond, as the face changes (reaction: InCH₃(g) + H* → InH(CH₃)*; crystal: GaN; cover of the other sites: H)", "what_changes": "the face", "about": "These values are gathered from the members' own records, and the series may have further members that aren't given here. A pair of members is compared in the methods that have both. The methods disagree on it if two put it in opposite orders, each by more than any stated margin, and it's otherwise too close to tell if one is within that margin. Signs are counted likewise. A percentage is null where the mean size is within the margin. Agreement between methods doesn't show that they're right.", "quantities": [{"quantity": "the barrier from the lowest earlier minimum on the surface to the saddle, in eV", "methods_and_checks": ["Plane-wave PAW DFT on slabs in the DFT code, with no zero-point terms. A learned potential proposed the structures, r²SCAN+rVV10 converged them, and any other method is a single point on those. This sort of step hasn't been checked against measurements. Where 17 of our saddles' energies from the gas were set against experiments, mostly for small molecules on silicon and metals, r²SCAN+rVV10 was off by 0.38 eV on average (70% of their mean size), and too low in 16. On the same structures the error was 0.30 eV (55%) in rev-vdW-DF2, 0.28 eV (51%) in RPBE. RPBE has no dispersion term, so can put a state that dispersion binds, as it does a large adsorbed molecule, far too high. The methods' agreement is therefore also counted without it."], "members": [{"member": "(000-1), at a surface N atom, with one top atom in four uncovered", "r²SCAN+rVV10": 1.53, "HSE06-D3(BJ)": 1.68, "rev-vdW-DF2": 1.51, "RPBE": 1.51, "ωB97M-V": 1.78}, {"member": "(0001), at a surface Ga atom, with one top atom in four uncovered", "note": "Its own record lists a doubt.", "r²SCAN+rVV10": 1.71, "HSE06-D3(BJ)": 1.75, "rev-vdW-DF2": 1.56, "RPBE": 1.55, "ωB97M-V": 1.9}], "agreement": {"margin": 0.03, "all methods but RPBE": {"on_each_member's_sign": {"agree": 2, "disagree": 0}, "on_each_pair's_order": {"agree": 1, "disagree": 0}}, "all methods": {"on_each_member's_sign": {"agree": 2, "disagree": 0}, "on_each_pair's_order": {"agree": 1, "disagree": 0}}, "HSE06-D3(BJ) against r²SCAN+rVV10": {"on_each_member's_sign": {"agree": 2, "disagree": 0}, "on_each_pair's_order": {"agree": 1, "disagree": 0}, "mean_difference": 0.095, "mean_absolute_difference_as_percent_of_the_mean_size": 5.9, "mean_absolute_difference_in_changes_between_members_as_percent_of_their_mean_size": 61.1}, "rev-vdW-DF2 against r²SCAN+rVV10": {"on_each_member's_sign": {"agree": 2, "disagree": 0}, "on_each_pair's_order": {"agree": 1, "disagree": 0}, "mean_difference": -0.085, "mean_absolute_difference_as_percent_of_the_mean_size": 5.2, "mean_absolute_difference_in_changes_between_members_as_percent_of_their_mean_size": 72.2}, "ωB97M-V against r²SCAN+rVV10": {"on_each_member's_sign": {"agree": 2, "disagree": 0}, "on_each_pair's_order": {"agree": 1, "disagree": 0}, "mean_difference": 0.22, "mean_absolute_difference_as_percent_of_the_mean_size": 13.6, "mean_absolute_difference_in_changes_between_members_as_percent_of_their_mean_size": 33.3}, "RPBE against r²SCAN+rVV10": {"on_each_member's_sign": {"agree": 2, "disagree": 0}, "on_each_pair's_order": {"agree": 1, "disagree": 0}, "mean_difference": -0.09, "mean_absolute_difference_as_percent_of_the_mean_size": 5.6, "mean_absolute_difference_in_changes_between_members_as_percent_of_their_mean_size": 77.8}}}, {"quantity": "the largest rise on the whole way from the reactants to the products, any desorption included, in eV", "methods_and_checks": ["Plane-wave PAW DFT on slabs in the DFT code, with no zero-point terms. A learned potential proposed the structures, r²SCAN+rVV10 converged them, and any other method is a single point on those. This sort of step hasn't been checked against measurements. Where 17 of our saddles' energies from the gas were set against experiments, mostly for small molecules on silicon and metals, r²SCAN+rVV10 was off by 0.38 eV on average (70% of their mean size), and too low in 16. On the same structures the error was 0.30 eV (55%) in rev-vdW-DF2, 0.28 eV (51%) in RPBE. RPBE has no dispersion term, so can put a state that dispersion binds, as it does a large adsorbed molecule, far too high. The methods' agreement is therefore also counted without it."], "members": [{"member": "(000-1), at a surface N atom, with one top atom in four uncovered", "r²SCAN+rVV10": 1.53, "HSE06-D3(BJ)": 1.68, "rev-vdW-DF2": 1.51, "RPBE": 1.51, "ωB97M-V": 1.78}, {"member": "(0001), at a surface Ga atom, with one top atom in four uncovered", "note": "Its own record lists a doubt.", "r²SCAN+rVV10": 1.71, "HSE06-D3(BJ)": 1.75, "rev-vdW-DF2": 1.56, "RPBE": 1.55, "ωB97M-V": 1.9}], "agreement": {"margin": 0.03, "all methods but RPBE": {"on_each_member's_sign": {"agree": 2, "disagree": 0}, "on_each_pair's_order": {"agree": 1, "disagree": 0}}, "all methods": {"on_each_member's_sign": {"agree": 2, "disagree": 0}, "on_each_pair's_order": {"agree": 1, "disagree": 0}}, "HSE06-D3(BJ) against r²SCAN+rVV10": {"on_each_member's_sign": {"agree": 2, "disagree": 0}, "on_each_pair's_order": {"agree": 1, "disagree": 0}, "mean_difference": 0.095, "mean_absolute_difference_as_percent_of_the_mean_size": 5.9, "mean_absolute_difference_in_changes_between_members_as_percent_of_their_mean_size": 61.1}, "rev-vdW-DF2 against r²SCAN+rVV10": {"on_each_member's_sign": {"agree": 2, "disagree": 0}, "on_each_pair's_order": {"agree": 1, "disagree": 0}, "mean_difference": -0.085, "mean_absolute_difference_as_percent_of_the_mean_size": 5.2, "mean_absolute_difference_in_changes_between_members_as_percent_of_their_mean_size": 72.2}, "ωB97M-V against r²SCAN+rVV10": {"on_each_member's_sign": {"agree": 2, "disagree": 0}, "on_each_pair's_order": {"agree": 1, "disagree": 0}, "mean_difference": 0.22, "mean_absolute_difference_as_percent_of_the_mean_size": 13.6, "mean_absolute_difference_in_changes_between_members_as_percent_of_their_mean_size": 33.3}, "RPBE against r²SCAN+rVV10": {"on_each_member's_sign": {"agree": 2, "disagree": 0}, "on_each_pair's_order": {"agree": 1, "disagree": 0}, "mean_difference": -0.09, "mean_absolute_difference_as_percent_of_the_mean_size": 5.6, "mean_absolute_difference_in_changes_between_members_as_percent_of_their_mean_size": 77.8}}}, {"quantity": "the saddle's energy from the gas, in eV", "methods_and_checks": ["Plane-wave PAW DFT on slabs in the DFT code, with no zero-point terms. A learned potential proposed the structures, r²SCAN+rVV10 converged them, and any other method is a single point on those. This sort of step hasn't been checked against measurements. Where 17 of our saddles' energies from the gas were set against experiments, mostly for small molecules on silicon and metals, r²SCAN+rVV10 was off by 0.38 eV on average (70% of their mean size), and too low in 16. On the same structures the error was 0.30 eV (55%) in rev-vdW-DF2, 0.28 eV (51%) in RPBE. RPBE has no dispersion term, so can put a state that dispersion binds, as it does a large adsorbed molecule, far too high. The methods' agreement is therefore also counted without it."], "members": [{"member": "(000-1), at a surface N atom, with one top atom in four uncovered", "r²SCAN+rVV10": 0.25, "HSE06-D3(BJ)": 0.31, "rev-vdW-DF2": 0.44, "RPBE": 1.12, "ωB97M-V": 0.55}, {"member": "(0001), at a surface Ga atom, with one top atom in four uncovered", "note": "Its own record lists a doubt.", "r²SCAN+rVV10": -0.65, "HSE06-D3(BJ)": -0.67, "rev-vdW-DF2": -0.43, "RPBE": 0.16, "ωB97M-V": -0.31}], "agreement": {"margin": 0.03, "all methods but RPBE": {"on_each_member's_sign": {"agree": 2, "disagree": 0}, "on_each_pair's_order": {"agree": 1, "disagree": 0}}, "all methods": {"on_each_member's_sign": {"agree": 1, "disagree": 1}, "on_each_pair's_order": {"agree": 1, "disagree": 0}}, "HSE06-D3(BJ) against r²SCAN+rVV10": {"on_each_member's_sign": {"agree": 2, "disagree": 0}, "on_each_pair's_order": {"agree": 1, "disagree": 0}, "mean_difference": 0.02, "mean_absolute_difference_as_percent_of_the_mean_size": 8.9, "mean_absolute_difference_in_changes_between_members_as_percent_of_their_mean_size": 8.9}, "rev-vdW-DF2 against r²SCAN+rVV10": {"on_each_member's_sign": {"agree": 2, "disagree": 0}, "on_each_pair's_order": {"agree": 1, "disagree": 0}, "mean_difference": 0.205, "mean_absolute_difference_as_percent_of_the_mean_size": 45.6, "mean_absolute_difference_in_changes_between_members_as_percent_of_their_mean_size": 3.3}, "ωB97M-V against r²SCAN+rVV10": {"on_each_member's_sign": {"agree": 2, "disagree": 0}, "on_each_pair's_order": {"agree": 1, "disagree": 0}, "mean_difference": 0.32, "mean_absolute_difference_as_percent_of_the_mean_size": 71.1, "mean_absolute_difference_in_changes_between_members_as_percent_of_their_mean_size": 4.4}, "RPBE against r²SCAN+rVV10": {"on_each_member's_sign": {"agree": 1, "disagree": 1}, "on_each_pair's_order": {"agree": 1, "disagree": 0}, "mean_difference": 0.84, "mean_absolute_difference_as_percent_of_the_mean_size": 186.7, "mean_absolute_difference_in_changes_between_members_as_percent_of_their_mean_size": 6.7}}}, {"quantity": "the adsorption energy, in eV", "methods_and_checks": ["Plane-wave PAW DFT on slabs in the DFT code, with no zero-point terms. A learned potential proposed the structures, r²SCAN+rVV10 converged them, and any other method is a single point on those. This sort of step hasn't been checked against measurements. Where 17 of our saddles' energies from the gas were set against experiments, mostly for small molecules on silicon and metals, r²SCAN+rVV10 was off by 0.38 eV on average (70% of their mean size), and too low in 16. On the same structures the error was 0.30 eV (55%) in rev-vdW-DF2, 0.28 eV (51%) in RPBE. RPBE has no dispersion term, so can put a state that dispersion binds, as it does a large adsorbed molecule, far too high. The methods' agreement is therefore also counted without it."], "members": [{"member": "(000-1), at a surface N atom, with one top atom in four uncovered", "r²SCAN+rVV10": -1.29, "HSE06-D3(BJ)": -1.38, "rev-vdW-DF2": -1.07, "RPBE": -0.39, "ωB97M-V": -1.23}, {"member": "(0001), at a surface Ga atom, with one top atom in four uncovered", "note": "Its own record lists a doubt.", "r²SCAN+rVV10": -2.35, "HSE06-D3(BJ)": -2.42, "rev-vdW-DF2": -1.98, "RPBE": -1.39, "ωB97M-V": -2.21}], "agreement": {"margin": 0.03, "all methods but RPBE": {"on_each_member's_sign": {"agree": 2, "disagree": 0}, "on_each_pair's_order": {"agree": 1, "disagree": 0}}, "all methods": {"on_each_member's_sign": {"agree": 2, "disagree": 0}, "on_each_pair's_order": {"agree": 1, "disagree": 0}}, "HSE06-D3(BJ) against r²SCAN+rVV10": {"on_each_member's_sign": {"agree": 2, "disagree": 0}, "on_each_pair's_order": {"agree": 1, "disagree": 0}, "mean_difference": -0.08, "mean_absolute_difference_as_percent_of_the_mean_size": 4.4, "mean_absolute_difference_in_changes_between_members_as_percent_of_their_mean_size": 1.9}, "rev-vdW-DF2 against r²SCAN+rVV10": {"on_each_member's_sign": {"agree": 2, "disagree": 0}, "on_each_pair's_order": {"agree": 1, "disagree": 0}, "mean_difference": 0.295, "mean_absolute_difference_as_percent_of_the_mean_size": 16.2, "mean_absolute_difference_in_changes_between_members_as_percent_of_their_mean_size": 14.2}, "ωB97M-V against r²SCAN+rVV10": {"on_each_member's_sign": {"agree": 2, "disagree": 0}, "on_each_pair's_order": {"agree": 1, "disagree": 0}, "mean_difference": 0.1, "mean_absolute_difference_as_percent_of_the_mean_size": 5.5, "mean_absolute_difference_in_changes_between_members_as_percent_of_their_mean_size": 7.5}, "RPBE against r²SCAN+rVV10": {"on_each_member's_sign": {"agree": 2, "disagree": 0}, "on_each_pair's_order": {"agree": 1, "disagree": 0}, "mean_difference": 0.93, "mean_absolute_difference_as_percent_of_the_mean_size": 51.1, "mean_absolute_difference_in_changes_between_members_as_percent_of_their_mean_size": 5.7}}}]}